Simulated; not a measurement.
{"formula": "Na3Y2CrO6", "space_group": "C2/m", "property": "band gap", "method": {"name": "HSE06, without phonons or spin–orbit coupling", "program": "dft", "known_error": "In our tests on 44 magnetic insulators of 3d metals, HSE06 missed the measured gap, mostly an edge of absorption, by 0.7 eV on average, and was usually too wide."}, "notes": ["The least direct gap is taken within one spin.", "HSE06's band edges were sought on its k-mesh, at points where the ground state's bands lie at or near their edges, and where its own levels pointed to a narrower gap. So a place that symmetry doesn't fix is usually taken from those bands, and is only rough.", "Excitations within a partly filled d shell can absorb light far below this gap.", "Coordinates of k are in the reciprocal axes of the conventional cell.", "The remaining notes are on the crystal's structure and ground state.", "r²SCAN+U can choose the wrong magnetic order, or give one to a crystal that really has none."], "caution": "The crystal's structure or ground state is in some doubt; see the notes after the results.", "structure": {"cell": {"a": 5.647, "b": 9.8, "c": 5.763, "beta": 108.69}, "sites": [["Na", "2a", 0, 0, 0], ["Na", "4g", 0, 0.3445, 0], ["Y", "4h", 0, 0.1671, 0.5], ["Cr", "2d", 0, 0.5, 0.5], ["O", "4i", 0.2589, 0, 0.705], ["O", "8j", 0.2224, 0.3462, 0.7092]], "relaxed_in": "r²SCAN+U (U = 1 eV on Cr)", "starting_structure": "a calculated one from the Alexandria database"}, "values": {"band_gap_eV": 4.8, "gap_type": "indirect", "valence_top_at": "zone-boundary point k = (0, 1, 0.5)", "conduction_bottom_at": "near k = (0.26, 1, 0.26)", "least_direct_gap_eV": 4.83, "least_direct_gap_at": "near k = (0.18, 1, 0.35)", "sizes_of_the_largest_moments_within_atomic_spheres_μB": {"Cr": 2.54}}, "ground_state": {"method": "r²SCAN+U", "program": "dft", "energy_above_hull_meV_per_atom": 63, "band_gap_eV": 3.33, "magnetic_order": "ferromagnetic", "kind_of_order_is_decided_in_this_method": false}, "notes_on_the_results": {"notes": ["Both edges belong to the majority spin.", "The remaining notes are on the crystal's structure and ground state.", "The magnetic order is undecided, since the lowest states are too close to rank with confidence.", "The gap depends on the order: in r²SCAN+U and on the same k-points, another state, with opposed spins and no net moment, has a gap that is 0.20 eV wider."]}, "run_times": {"this_property": ["HSE06 single point with band energies (12 atoms, 36 k-points, bands at 7 k-points, spin-polarised): 29 s on 16 vCPUs (Intel Xeon)."]}}